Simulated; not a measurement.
{"formula": "Cs2SrPu2O7", "space_group": "Aem2", "property": "relaxed structure and formation energy", "method": {"name": "r²SCAN+U (U = 1 eV on Pu)", "program": "dft", "known_error": "On 18 oxides and halides of Np and Pu in our tests, each left out of the fit of its elements' energies, it missed measured formation enthalpies by 0.04 eV per atom on average, but, partly against estimated enthalpies, it put some halides 0.05 to 0.27 too low."}, "notes": ["A learned potential took the relaxation's first steps, and DFT finished it. No distortion of lower symmetry was looked for, except any that an order of spins or orbitals brings, so the crystal may be unstable against one.", "The values with spin–orbit coupling rest on a further run, with no atom moved and the spins started along c. All the others leave it out.", "The hull is built from a list of measured and predicted phases of these elements, in the same method. Most of those were relaxed by a learned potential and then loosely by DFT, which in a few left the potential's cell as it was.", "The energies of the metals with a U, and of O₂, F₂ and Cl₂, each have a shift that is fitted to measured formation enthalpies.", "The density takes Pu's mass number as 244.", "A label such as O1 counts that element's sites, in the structure's order.", "The formation energy is relative to bcc Cs, fcc Sr (ferromagnetic in r²SCAN, unlike the real metal; the moments lower that metal by about 8 meV per Sr atom), Pu's fitted energy and O₂'s fitted energy.", "Our list of phases has no other structure of this formula, so none was compared.", "The moments on plutonium are the spins alone, without the orbital moment, which opposes the spin and is usually as large or larger. The real moments on plutonium, and their order, may be quite different, or they may vanish.", "Plutonium has no stable isotope, so this crystal is radioactive.", "The formation energy isn't corrected for spin–orbit coupling.", "In our tests on NpO₂ and PuO₂, the gap in r²SCAN+U was 0.9 to 1.4 eV too narrow (against the measured gaps in McCleskey et al., J. Appl. Phys. 113, 013515, 2013).", "With spin–orbit coupling a gap in r²SCAN+U is usually too narrow, so it needn't be nearer the real one than the gap without.", "r²SCAN+U can choose the wrong magnetic order, or give one to a crystal that really has none."], "caution": "Some of these results are doubtful; see the notes after them.", "structure": {"cell": {"a": 6.07, "b": 23.788, "c": 6.104}, "sites": [["Cs", "8d", 0.2426, 0.0571, 0], ["Sr", "4c", 0.2546, 0.25, 0.0314], ["Pu", "8d", 0.2477, 0.1614, 0.5021], ["O", "4c", 0.1853, 0.25, 0.4852], ["O", "8d", 0.041, 0.1604, 0.2087], ["O", "8d", 0.2752, 0.0787, 0.5047], ["O", "8d", 0.4726, 0.1792, 0.7797]], "relaxed_in": "r²SCAN+U (U = 1 eV on Pu)", "before_relaxation": {"source": "a calculated one from the Alexandria database", "space_group": "I4/mmm", "cell": {"a": 4.358, "c": 23.812}, "sites": [["Cs", "4e", 0, 0, 0.19], ["Sr", "2a", 0, 0, 0], ["Pu", "4e", 0, 0, 0.4116], ["O", "2b", 0, 0, 0.5], ["O", "4e", 0, 0, 0.3281], ["O", "8g", 0, 0.5, 0.0785]]}}, "values": {"formation_energy_eV_per_atom": -2.822, "energy_above_hull_meV_per_atom": 21, "band_gap_eV": 1.56, "gap_is_direct": false, "least_direct_gap_eV": 1.57, "density_g_per_cm3": 7.19, "volume_Å3_per_atom": 18.36, "magnetic_order": "antiferromagnetic", "kind_of_order_is_decided_in_this_method": true, "net_moment_μB_per_formula_unit": 0.0, "band_gap_with_spin_orbit_eV": 1.33, "dimensions_of_bonding": 3, "is_polar": true, "nearest_neighbours_Å": {"Pu–O": 1.97, "Sr–O": 2.64, "Cs–O": 2.97}, "neighbours": {"Cs": "8 O at 2.97 to 3.49 Å [1 more O at 3.79 Å]", "Sr": "12 O (8 at 2.64 to 2.81 and 4 at 3.36 to 3.41 Å) [distorted SrO₁₂ cuboctahedron]", "Pu": "6 O at 1.97 to 2.22 Å [PuO₆ octahedron, uneven bonds, angles 83 to 98°]", "O1": "2 Pu at 2.14 Å (159° apart) and 4 Sr (2 at 2.69 to 2.80 and 2 at 3.36 to 3.41 Å)", "O2": "2 Pu at 2.16 and 2.19 Å (161° apart), 1 Sr at 2.72 Å and 2 Cs at 3.03 and 3.49 Å", "O3": "1 Pu at 1.97 Å and 5 Cs at 2.97 to 3.24 Å", "O4": "2 Pu at 2.21 and 2.22 Å (155° apart), 2 Sr at 2.64 and 2.81 Å and 1 Cs at 3.49 Å"}, "shortest_distances_of_other_pairs_Å": {"Sr–Pu": 3.56, "Cs–Pu": 3.88}, "lowest_mixture_of_other_formulas": [{"formula": "Cs2PuO4", "space_group": "I4/mmm", "share_of_atoms": 0.583, "formation_energy_eV_per_atom": -2.437, "structure_is_from": "the Materials Project"}, {"formula": "Sr2PuO4", "space_group": "Pbam", "share_of_atoms": 0.292, "formation_energy_eV_per_atom": -3.325, "structure_is_by_analogy": true}, {"formula": "PuO2", "space_group": "Fm-3m", "share_of_atoms": 0.125, "formation_energy_eV_per_atom": -3.613, "structure_is_from": "the Materials Project"}], "energy_above_that_mixture_meV_per_atom": 21}, "notes_on_the_results": {"notes": ["The crystal's relaxation began in space group I4/mmm with 12 atoms in the primitive cell, and didn't keep that symmetry.", "Through its 12 O, Sr shares faces with 4 Sr and 8 Pu, and corners with 4 Sr. Through its 6 O, Pu shares faces with 4 Sr, and corners with 5 Pu (Pu–O–Pu 155 to 161°). That count leaves out Cs.", "Occupations of the f shells' natural orbitals, out of 1 for each spin, with U = 1 eV on Pu: Pu, majority 0.99, 0.98 × 2, 0.41, 0.27, 0.26, 0.04 and minority 0.24, 0.18, 0.17, 0.08 × 2, 0.06, 0.01. These 5f orbitals are found without spin–orbit coupling, which would mix them, so the real states are combinations of them.", "The electrons with a U may settle in several states, and this is the lowest that a search found in this cell. The orbitals with a U have less symmetry than the starting structure, and the atoms were free to follow. An order of f orbitals can distort a crystal far more here than it really does.", "The band gap is indirect, from a point near k = (0.17, 0.67, 0) to Γ. At their nearest, the two edges' k-points lie 0.25 Å⁻¹ apart. The least direct gap lies at a point near k = (0.1, 0.55, 0). Here k is in the reciprocal axes of the conventional cell."]}, "run_times": {"relaxation_and_ground_state": ["The learned potential PET-OMat, first guess at the structure, which DFT may not use (12 atoms): 10 s on 4 vCPUs (AMD EPYC).", "r²SCAN+U single point, 26 runs: from 28 s (12 atoms, 25 k-points, light settings) to 4.3 min (24 atoms, 20 k-points, spin-polarised, light settings) on 4 vCPUs (Intel Xeon), summing to 45 min.", "r²SCAN+U single point, 21 runs (spin-polarised): from 12 s (12 atoms, 49 k-points) to 28 min (48 atoms, 48 k-points) on 16 vCPUs, summing to 91 min.", "r²SCAN+U single point, 2 runs (48 atoms, 48 k-points, spin-polarised): 23 to 35 min each on 32 vCPUs (Intel Xeon).", "r²SCAN+U search for the lowest filling of the orbitals, 2 runs (12 atoms, spin-polarised, light settings): 2.9 min (15 k-points) and 6.2 min (25 k-points) on 4 vCPUs (Intel Xeon).", "r²SCAN+U search for the lowest filling of the orbitals (48 atoms, 9 k-points, spin-polarised, light settings): 13 min on 16 vCPUs (Intel Xeon).", "r²SCAN+U relaxation (12 atoms, 49 k-points, spin-polarised, 10 steps): 10 min on 4 vCPUs (Intel Xeon).", "r²SCAN+U relaxation, 14 runs (spin-polarised): from 26 s (12 atoms, 40 k-points, 4 steps) to 2.0 h (48 atoms, 15 k-points, 25 steps) on 16 vCPUs, summing to 4.7 h.", "r²SCAN+U relaxation, with its SCF unconverged, 3 runs (spin-polarised): from 77 s (24 atoms, 20 k-points) to 9.8 min (48 atoms, 15 k-points) on 16 vCPUs, summing to 17 min.", "r²SCAN+U single point, with its SCF unconverged, 2 runs (48 atoms, 48 k-points, spin-polarised): 31 to 39 min each on 16 vCPUs (Intel Xeon).", "r²SCAN+U single point with band energies, 3 runs (24 atoms, spin-polarised): from 91 s (24 k-points, bands at 16 k-points) to 1.8 min (100 k-points, bands at 64 k-points) on 16 vCPUs, summing to 4.9 min.", "r²SCAN+U+SOC single point with band energies, 2 runs (24 atoms, 24 k-points): 4.4 min (bands at 16 k-points) and 39 min (with a search for the band edges over many further k-points) on 16 vCPUs.", "Together these used 175 vCPU-hours."]}}